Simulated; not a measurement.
{"formula": "Sr3Cu2Sn7", "space_group": "Cmmm", "property": "electric field gradients and quadrupole couplings", "method": {"name": "r²SCAN", "program": "dft", "known_error": "In our tests on 74 crystals, 83 quadrupole couplings of various elements lay typically 10% from the measured ones, and within 25% four times in five, though small ones can be far off."}, "notes": ["The gradients are for atoms at rest. Vzz is the tensor's principal value of largest size. A coupling is the size of eQVzz/h, for the isotope's tabulated quadrupole moment Q (Stone, IAEA, INDC(NDS)-0833, 2021). A site's number counts its element's sites in the structure's order.", "Spin–orbit coupling is left out, which can move the gradients at and beside Sn. In our tests it moved some heavy elements' by next to nothing, and Bi's in Bi₂Se₃ by over half.", "The remaining notes are on the crystal's structure and ground state.", "r²SCAN puts grey tin, the reference for Sn, about 0.1 eV per atom too far below white tin, the metal (against the real difference in Mehl et al., arXiv:2010.07168). So a metal's formation energy can be about 0.1 eV too high for each Sn atom, as our fit to measured intermetallics also finds, with a wide scatter. That changes its energy above the hull only where elemental Sn is a competing phase."], "caution": "Some of these results are doubtful; see the notes after them.", "values": {"sites": {"Sr1": {"Vzz_1e21_V_per_m2": 1.45, "asymmetry": 0.5, "isotope": "87Sr", "quadrupole_coupling_size_MHz": 10.7, "highest_NQR_line_MHz": 1.74}, "Sr2": {"Vzz_1e21_V_per_m2": -0.95, "asymmetry": 0.7, "isotope": "87Sr", "quadrupole_coupling_size_MHz": 7.0, "highest_NQR_line_MHz": 1.12}, "Cu": {"Vzz_1e21_V_per_m2": -0.78, "asymmetry": 0.51, "Vzz_axis": "along b (towards a neighbouring Sn)", "isotope": "63Cu", "quadrupole_coupling_size_MHz": 4.17, "highest_NQR_line_MHz": 2.17}, "Sn1": {"Vzz_1e21_V_per_m2": 15.7, "asymmetry": 0.01}, "Sn2": {"Vzz_1e21_V_per_m2": 11.6, "asymmetry": 0.68}, "Sn3": {"Vzz_1e21_V_per_m2": 16.6, "asymmetry": 0.43}, "Sn4": {"Vzz_1e21_V_per_m2": 13.8, "asymmetry": 0.83}}}, "structure": {"cell": {"a": 4.675, "b": 28.634, "c": 4.762}, "sites": [["Sr", "2a", 0, 0, 0], ["Sr", "4j", 0, 0.317, 0.5], ["Cu", "4i", 0, 0.1308, 0], ["Sn", "2c", 0.5, 0, 0.5], ["Sn", "4i", 0, 0.2207, 0], ["Sn", "4i", 0, 0.4125, 0], ["Sn", "4j", 0, 0.0868, 0.5]], "relaxed_in": "r²SCAN", "starting_structure": "a calculated one from the Alexandria database"}, "ground_state": {"method": "r²SCAN", "program": "dft", "energy_above_hull_meV_per_atom": 46, "magnetic_order": "none"}, "notes_on_the_results": {"notes": ["By Löwdin's projections, Cu's d orbitals hold 9.73 electrons, and dxy + dx²−y² − (dxz + dyz)/2 − dz² is −0.02, with z along the axis of Vzz. These counts move charge from anions to cations, so they compare only between sites with like neighbours, and to about 0.03 electron. A positive imbalance makes Vzz more positive, but uneven p orbitals, which aren't counted, often outweigh it.", "At Sr1, Sr2, Sn1, Sn2, Sn3 and Sn4, a coarser mesh of k-points may change the gradient by up to a quarter, or by 0.04 × 10²¹ V/m² where it is small.", "Where the asymmetry is near 1, Vzz's sign and axis say little."]}, "run_times": {"this_property": ["r²SCAN single point with electric field gradients, 2 runs (12 atoms): 15 s (432 k-points) and 19 s (630 k-points) on 16 vCPUs (AMD EPYC).", "r²SCAN single point (12 atoms, 432 k-points): 20 s on 16 vCPUs (AMD EPYC).", "Together these used 14 vCPU-minutes."]}}